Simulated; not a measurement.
{"formula": "Y5IrAg4", "space_group": "P4/mmm", "property": "optical response and colour of a metal", "method": {"name": "r²SCAN", "program": "dft", "known_error": "In our tests on 21 metals, its reflectance near 633 nm missed the measured one by 4 percentage points in the median, but by 19 to 28 in copper, TiN and AuAl₂, and in an earlier test by 38 in VN."}, "notes": ["The spectrum is that of independent particles, without local fields or spin–orbit coupling. The free electrons' damping isn't calculated, but taken as 0.1 eV. The transitions between bands are smeared by 0.1 eV, and their lifetimes, which would smooth peaks and dips, are left out.", "A reflectance is a flat surface's at normal incidence, and the colour is that of its mirror reflection in daylight. They and ε are means over polarisations. The film is free-standing and has that mean ε, and the sunlight is AM1.5G. The sphere is far smaller than the wavelength, and a value for a range is a mean over photon energy.", "r²SCAN puts the filled d bands of Ag too high, so any transitions from them begin too low, in a true metal by some tenths of an eV.", "The lowest plasmon is taken as the first energy at which ε₁ rises through zero with an ε₂ under 2, or under 5 if that zero is sharp. The strongest peak of energy loss can lie far higher. Over 8 eV ε₁ often grazes zero, so the plasmon can be many eV wide, and another zero could have counted. Its energy hasn't been tested against measurement."], "structure": {"cell": {"a": 3.552, "c": 18.225}, "sites": [["Y", "1a", 0, 0, 0], ["Y", "2g", 0, 0, 0.2038], ["Y", "2g", 0, 0, 0.4108], ["Ir", "1d", 0.5, 0.5, 0.5], ["Ag", "2h", 0.5, 0.5, 0.1013], ["Ag", "2h", 0.5, 0.5, 0.3053]], "relaxed_in": "r²SCAN", "starting_structure": "a calculated one from the Alexandria database"}, "values": {"unscreened_plasma_energy_of_free_electrons_eV": 4.7, "least_unscreened_plasma_energy_over_polarisations_eV": 4.36, "polarisation_of_plasmon_and_onset": "across c", "lowest_plasmon_eV": 11.65, "interband_onset_eV": null, "reflectance_percent": {"450 nm": 35, "550 nm": 39, "633 nm": 51, "650 nm": 53}, "permittivity_at_633_nm": {"ε1": -3.7, "ε2": 7.2}, "interband_ε2": {"0.5 eV": 70, "0.75 eV": 38, "1 eV": 18, "1.25 eV": 9.1, "1.5 eV": 5.9, "2 eV": 6.7, "3 eV": 6.5, "5 eV": 7.4}, "plasmonic_quality_−ε1/ε2_at_633_nm": 0.52, "colour_CIELAB": {"L*": 70, "a*": 7, "b*": 7, "C*": 10}, "sunlight_absorbed_by_an_opaque_piece_percent": 39, "daylight_through_a_10_nm_film_percent": 51, "width_of_hyperbolic_range_eV": 0.0, "absorption_of_a_small_sphere_in_water_um2_per_um3": {"400 to 700 nm": 30, "700 to 1350 nm": 8.3}, "mean_interband_ε2_from_800_to_2500_nm": 24}, "ground_state": {"method": "r²SCAN", "program": "dft", "energy_above_hull_meV_per_atom": 23, "magnetic_order": "none"}, "notes_on_the_results": {"notes": ["The free electrons' plasma energy is 4.70 eV (4.9 across c and 4.4 along c). The plasmon is given for light polarised across c, where the crystal conducts best. That polarisation's ε₁ first rises through zero at 2.27 eV, but with an ε₂ of 6.7 that is too damped to count as a plasmon. The lowest zero that is sharp, or has little loss, is the plasmon at 11.65 eV.", "Up to 8 eV, the mean ε₂ of the transitions between bands has a local peak of 8.8 at 4.4 eV. For light polarised across c, the ε₂ of the transitions between bands is already over 1 at 0.3 eV, the lowest energy that is looked at, so no onset is given. A clear window, in which it stays under 1 just above the plasmon, is looked for only where the plasmon lies under 5 eV.", "At 633 nm, depending on the polarisation, it reflects 50% across c and 53% along c, a contrast of 3 points.", "Between 0.5 and 5 eV, a small sphere of it in water absorbs with its most prominent peak at 3.03 eV, where its cross-section for each volume is 34 μm² per μm³ and ε is 0.68 + 5.9i for the polarisation that absorbs most. By 5 eV that cross-section has risen further, to 63. The sphere's plasmon needs ε₁ near −3.5 and a small ε₂.", "From 4.61 eV to 4.98 eV, ε₁ is negative for one polarisation and positive for another, and that is the widest of several such stretches. But to count as hyperbolic it has to be larger in size than ε₂ in both, and no such range is 0.05 eV wide. Within that stretch it comes nearest at 4.77 eV, where ε is 0.80 + 7.8i across c and −0.97 + 8.9i along c."]}, "run_times": {"this_property": ["r²SCAN single point with independent-particle optics (10 atoms, 288 k-points, 173 bands, k·p interpolation between the k-points): 2.1 min on 4 vCPUs (AMD EPYC)."]}}